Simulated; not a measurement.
{"formula": "NdVGe3", "space_group": "P6_3/mmc", "property": "plasma frequency and Fermi velocity", "method": {"name": "r²SCAN", "program": "Our DFT code and BoltzTraP2 26.3.1", "known_error": "In our tests on 28 metals, its plasma frequencies missed the measured ones by 13% in the median and were mostly too high, most of all in the magnets Fe and FeSn, at 1.7 and 2.6 times the measured."}, "notes": ["BoltzTraP2 interpolated the bands from 2495 irreducible k-points. The sums over the Fermi surface are at 300 K, without spin–orbit coupling. The plasma frequency is Drude's, unscreened. All electrons are taken to have one mean free path λ, which isn't calculated. Correlations that make electrons heavier are left out.", "These are the figures of the magnetic order that is given, and can change much with that order.", "The remaining notes are on the crystal's structure and ground state.", "Nd is calculated as trivalent, with its 4f electrons held in the core, so their moment and levels are left out. Its PAW file is pslibrary's, regenerated with an added f projector that was set by agreement with VASP.", "r²SCAN can give a metal moments that are too large, or that the real one lacks, and can choose the wrong order."], "caution": "Some of these results are doubtful; see the notes after them.", "structure": {"cell": {"a": 6.216, "c": 5.746}, "sites": [["Nd", "2c", "1/3", "2/3", 0.25], ["V", "2a", 0, 0, 0], ["Ge", "6h", 0.8029, 0.6058, 0.25]], "relaxed_in": "r²SCAN", "starting_structure": "a calculated one from the Materials Project"}, "values": {"plasma_frequency_eV": 0.86, "rms_fermi_velocity_1e5_m_per_s": 2.02, "resistivity_times_mean_free_path_1e-16_ohm_m2": 157, "lowest_plasma_frequency_eV": 0.84, "highest_plasma_frequency_eV": 0.87, "resistivity_times_mean_free_path_along_best_axis_1e-16_ohm_m2": 146, "resistivity_times_mean_free_path_along_worst_axis_1e-16_ohm_m2": 184}, "ground_state": {"method": "r²SCAN", "program": "our DFT code", "energy_above_hull_meV_per_atom": 0, "magnetic_order_without_4f_moments": "antiferromagnetic"}, "notes_on_the_results": {"notes": ["The plasma frequency is 0.87 eV in the ab plane and 0.84 along c, with a root mean square of 0.86. On their own k-mesh, these sums have 0.13 states per eV and atom at the Fermi level.", "The resistivity times λ is 146 × 10⁻¹⁶ Ω m² in the ab plane and 184 along c, with a harmonic mean of 157.", "In this method it has few carriers, whose number rests on a slight overlap of the bands, so these figures are only rough."]}, "run_times": {"this_property": ["Our DFT code, r²SCAN single point with band energies, 11 runs (10 atoms, 576 k-points, spin-polarised): from 17 s (bands at 65 k-points) to 52 s (bands at 831 k-points) on 16 vCPUs (AMD EPYC), summing to 6.5 min.", "BoltzTraP2, band interpolation and Boltzmann transport, 5 runs (10 atoms, 10 bands): from 4 s (65 irreducible k-points) to 44 s (2,495 irreducible k-points) on 4 vCPUs (AMD EPYC), summing to 66 s.", "Together these used 1.8 vCPU-hours."]}}